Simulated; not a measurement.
{"formula": "In4Sb3As", "space_group": "P-43m", "property": "pair of antisites", "of": {"defect": "As and Sb on each other's sites", "charge": 0}, "method": {"name": "r²SCAN+rVV10 supercell, relaxed in a fixed cell", "program": "dft", "known_error": "It wasn't checked against measurement; in seven tests a larger cell changed it by up to 0.34 eV, and may change it by more where the two atoms aren't neighbours or leave their sites."}, "notes": ["Two nearby atoms of unlike elements, from among As, In and Sb, were exchanged in a supercell of 48 atoms that repeats every 11.1 Å, and all atoms were relaxed in the fixed cell.", "The values leave out spin–orbit coupling."], "caution": "Some of these results are doubtful; see the notes after them.", "structure": {"cell": {"a": 6.413}, "sites": [["In", "4e", 0.2413, 0.2413, 0.2413], ["Sb", "3c", 0, 0.5, 0.5], ["As", "1a", 0, 0, 0]], "relaxed_in": "r²SCAN+rVV10", "starting_structure": "an ordered model of a disordered alloy, made by putting other elements into a structure from the Materials Project or the Crystallography Open Database and relaxing it with the learned potential PET-OMat"}, "values": {"energy_to_exchange_two_nearby_atoms_eV": -0.12}, "ground_state": {"method": "r²SCAN+rVV10", "program": "dft", "energy_above_hull_meV_per_atom": 15, "magnetic_order": "none"}, "notes_on_the_results": {"notes": ["The cheapest pair is As–Sb (4.53 Å), whose exchange takes −0.12 eV. Since that is below zero, the crystal is lower with some atoms exchanged than in this order.", "The mean distance to the atoms that were nearest to each site goes from 2.68 to 2.83 Å with Sb on As's site (4 In) and from 2.81 to 2.66 Å with As on Sb's site (4 In).", "A learned potential (PET-OMat) gave DFT its first guess, and found no other low minimum by pushing the atoms around this pair, leaving aside any in which it goes back. Further pairs were relaxed only with that potential, which puts In–Sb (2.81 Å) and As–In (2.68 Å) higher, though it can misrank them.", "The remaining notes are on the crystal's structure and ground state.", "The ground state's bands, in r²SCAN+rVV10, touch or overlap only slightly, and that functional can close a real gap."]}, "run_times": {"this_property": ["The learned potential PET-OMat, relaxations of a supercell with an antisite pair (48 atoms, 3 defect positions): 25 s on 16 vCPUs (AMD EPYC).", "r²SCAN+rVV10 relaxation in a fixed cell, 2 runs (48 atoms, 15 k-points): 63 s (5 steps) and 72 s (4 steps) on 16 vCPUs (AMD EPYC).", "r²SCAN+rVV10 single point, 2 runs: 31 s (8 atoms, 576 k-points) and 4.7 min (48 atoms, 96 k-points) on 16 vCPUs (AMD EPYC).", "r²SCAN+rVV10 single point (8 atoms, 90 k-points): 17 s on 4 vCPUs (AMD EPYC).", "Together these used 2.1 vCPU-hours.", "Its runs, timed or not, include those on the perfect crystal."]}}